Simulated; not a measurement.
{"formula": "Sn2I3Cl", "space_group": "C2/m", "property": "Mössbauer parameters", "of": {"nucleus": "119Sn"}, "method": {"name": "r²SCAN+rVV10", "program": "dft", "known_error": "In our tests its isomer shifts missed 27 measured ones by 0.12 mm/s on average, and its splittings were typically a quarter off, and too large for tin(II)."}, "notes": ["The parameters are for atoms at rest. Velocities are for the γ ray of 23.87 keV. The splitting has the sign of eQVzz, for the excited level's tabulated quadrupole moment Q of −132 mb (Stone, IAEA, INDC(NDS)-0833, 2021). A site's number counts its element's sites in the structure's order.", "The isomer shift is against CaSnO₃ or SnO₂, from the density at the nucleus by a straight line that is fitted to the measured shifts of 27 sites. How well it ranks similar crystals hasn't been tested.", "Spin–orbit coupling is left out, which can move the gradients at and beside Sn and I. In our tests it moved some heavy elements' by next to nothing, and Bi's in Bi₂Se₃ by over half.", "The remaining notes are on the crystal's structure and ground state.", "The gap of a halide in r²SCAN+rVV10 is typically 25 to 35% too narrow, by our tests.", "With spin–orbit coupling a gap in r²SCAN+rVV10 is usually too narrow, so it needn't be nearer the real one than the gap without."], "values": {"sites": {"Sn1": {"isomer_shift_mm_per_s": 4.09, "quadrupole_splitting_mm_per_s": -0.22, "Vzz_1e21_V_per_m2": 2.65, "asymmetry": 0.21, "Vzz_axis": "at 42° to its shortest bond (to Cl)"}, "Sn2": {"isomer_shift_mm_per_s": 4.03, "quadrupole_splitting_mm_per_s": 0.25, "Vzz_1e21_V_per_m2": -2.88, "asymmetry": 0.51, "Vzz_axis": "at 83° to its shortest bond (to Cl)"}}, "mean_isomer_shift_mm_per_s": 4.06}, "structure": {"cell": {"a": 17.898, "b": 4.433, "c": 12.472, "beta": 117.29}, "sites": [["Sn", "4i", 0.1155, 0, 0.4318], ["Sn", "4i", 0.3697, 0, 0.1724], ["I", "4i", 0.1492, 0, 0.0128], ["I", "4i", 0.2692, 0, 0.3761], ["I", "4i", 0.4452, 0, 0.7762], ["Cl", "4i", 0.0686, 0, 0.6528]], "relaxed_in": "r²SCAN+rVV10", "starting_structure": "a calculated one from the Alexandria database"}, "ground_state": {"method": "r²SCAN+rVV10", "program": "dft", "energy_above_hull_meV_per_atom": 32, "magnetic_order": "none"}, "notes_on_the_results": {"notes": ["By Löwdin's projections, Sn1's valence shell holds 1.98 s and 1.58 p electrons, of which the p orbital along the axis of Vzz holds 0.50 electrons, and the two across it 0.54 each on average; Sn2's valence shell holds 1.96 s and 1.57 p electrons, of which the p orbital along the axis of Vzz holds 0.55 electrons, and the two across it 0.51 each on average. These counts move charge from anions to cations, so they compare only between sites with like neighbours, and to about 0.03 electron. In our tests an imbalance of under 0.2 electron followed the gradient poorly. In a few test crystals an s electron was worth about +3.6 mm/s of shift, and a p electron −0.4."]}, "run_times": {"this_property": ["r²SCAN+rVV10 single point with electric field gradients (12 atoms, 108 k-points): 18 s on 16 vCPUs (Intel Xeon).", "r²SCAN+rVV10 single point (12 atoms, 108 k-points): 23 s on 16 vCPUs (Intel Xeon).", "Together these used 11 vCPU-minutes."]}}